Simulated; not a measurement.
{"formula": "Na2CaPuCl8", "space_group": "P2/m", "property": "magnetic ground state among collinear orders", "method": {"name": "r²SCAN+rVV10", "program": "dft", "known_error": "On compounds of Ce, Yb and the actinides in our tests, it told rightly whether a magnet has a net moment or is an antiferromagnet in 29 of 41, and gave moments to 30 of 43 that have no magnetic order."}, "notes": ["The moments are spins alone, and a site's is that within a sphere whose radius is about 0.4 of its atom's shortest bond.", "A label such as Cl2 counts that element's sites, in the structure's order.", "The values with spin–orbit coupling rest on a further run, with no atom moved and the spins started along c. All the others leave it out. A small change in an actinide's spin doesn't show that the coupling matters little.", "A partly filled 5f shell has several states in r²SCAN, and a calculation can end in one that is up to 0.1 eV per atom above the lowest, with another gap and another ranking of the magnetic orders.", "The moments on plutonium are the spins alone, without the orbital moment, which opposes the spin and is usually as large or larger. The real moments on plutonium, and their order, may be quite different, or they may vanish.", "r²SCAN puts the filled 5f levels of plutonium too high and the empty ones too low, so the real gap may be much wider than r²SCAN's, as it was by 1.5 to 2 eV in our tests of three dioxides."], "caution": "Some of these results are doubtful; see the notes after them.", "structure": {"cell": {"a": 6.119, "b": 8.283, "c": 6.458, "beta": 91.86}, "sites": [["Na", "2i", 0, 0.2368, 0], ["Ca", "1g", 0.5, 0, 0.5], ["Pu", "1h", 0.5, 0.5, 0.5], ["Cl", "2m", 0.2376, 0, 0.1722], ["Cl", "2n", 0.2459, 0.5, 0.171], ["Cl", "4o", 0.2694, 0.265, 0.6529]], "relaxed_in": "r²SCAN+rVV10", "starting_structure": "a calculated one from the Alexandria database"}, "values": {"magnetic_order": "ferromagnetic", "kind_of_order_is_decided_in_this_method": false, "net_moment_μB_per_formula_unit": 4.0, "magnetisation_T": 0.14, "site_moments_μB": {"Pu": 3.87, "Cl2": -0.03}, "with_spin_orbit": {"sizes_of_spin_moments_μB": {"Pu": 3.68}, "net_spin_moment_μB_per_formula_unit": 3.86}, "without_it_on_the_same_k_points": {"sizes_of_spin_moments_μB": {"Pu": 3.87}, "net_spin_moment_μB_per_formula_unit": 4.0}, "list_of_orders": [{"order": "parallel spins", "energy_meV_per_magnetic_atom": 0}, {"order": "spins opposed in none of the Pu–Pu pairs at 6.12 Å, none at 6.46 Å and all at 8.28 Å", "energy_meV_per_magnetic_atom": 0.0}, {"order": "spins opposed in all of the Pu–Pu pairs at 6.12 Å, all at 6.46 Å and none at 8.28 Å", "energy_meV_per_magnetic_atom": 0.2}, {"order": "spins opposed in all of the Pu–Pu pairs at 6.12 Å, all at 6.46 Å and all at 8.28 Å", "energy_meV_per_magnetic_atom": 0.2}]}, "ground_state": {"method": "r²SCAN+rVV10", "program": "dft", "energy_above_hull_meV_per_atom": 39}, "notes_on_the_results": {"notes": ["A run with spin–orbit coupling can settle in several states, so it was started both afresh and from the saved density of a run without the coupling. The start from the density gives the values with the coupling, since it ended 12 meV per Pu atom below the fresh start, which had a gap of 1.14 eV. These starts can't rule out a still lower state. Each run that read the density was on the DFT code, and its time includes a repeat of the run that saved it.", "By their coarse meshes of k-points, the list's energies can be several meV off.", "The lowest orders that were compared lie within 1 meV per magnetic atom of each other, so in this method the crystal would order only below about 10 K, if at all, unless other pairs of spins couple more strongly.", "The magnetic order is undecided, since the lowest states are too close to rank with confidence. One of them has opposed spins and no net moment, and the values are for another.", "This is the lowest state found from eight collinear starts. The list's distances and energies, per Pu, are from rougher runs with fewer k-points, on the structure relaxed from parallel spins. With the full k-points, and relaxed only where that promised a gain, the best other state lies within 0.1 meV per Pu of it. In the rougher runs, an opposed order at +0.4 meV per Pu has a gap in r²SCAN+rVV10 that is 0.05 eV wider than parallel spins'. The list leaves out further states, from +0.4 up."]}}